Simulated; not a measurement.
{"formula": "TlInS", "space_group": "P2_1/m", "property": "band gap", "method": {"name": "HSE06, without phonons or spin–orbit coupling, but for the values that name the coupling", "program": "dft", "known_error": "In our tests on 27 semiconductors to which it gave under 1 eV, HSE06 missed the measured gap by 0.2 eV on average."}, "notes": ["HSE06's band edges were sought on its k-mesh, at points where the ground state's bands lie at or near their edges, and where its own levels pointed to a narrower gap. So a place that symmetry doesn't fix is usually taken from those bands, and is only rough.", "The change that spin–orbit coupling makes to the gap is from HSE06 made self-consistent with it.", "Coordinates of k are in the reciprocal axes of the conventional cell."], "caution": "Some of these results are doubtful; see the notes after them.", "structure": {"cell": {"a": 5.269, "b": 4.032, "c": 7.836, "beta": 92.46}, "sites": [["Tl", "2e", 0.2164, 0.25, 0.3848], ["In", "2e", 0.7995, 0.25, 0.0725], ["S", "2e", 0.497, 0.25, 0.7972]], "relaxed_in": "r²SCAN+rVV10", "starting_structure": "a calculated one from the Alexandria database"}, "values": {"band_gap_eV": 0.19, "gap_type": "indirect", "valence_top_at": "near k = (0.38, 0, −0.41)", "conduction_bottom_at": "near k = (0, 0.46, 0.48)", "least_direct_gap_eV": 0.47, "least_direct_gap_at": "near k = (0.38, 0, −0.41)", "band_gap_with_spin_orbit_eV": 0.18, "least_direct_gap_with_spin_orbit_eV": 0.46}, "ground_state": {"method": "r²SCAN+rVV10", "program": "dft", "energy_above_hull_meV_per_atom": 56, "band_gap_eV": 0.0, "band_gap_with_spin_orbit_eV": 0.0, "magnetic_order": "none"}, "notes_on_the_results": {"notes": ["In so narrow a gap the coupling may have inverted the bands, which this calculation doesn't check.", "The remaining notes are on the crystal's structure and ground state.", "The ground state's bands, in r²SCAN+rVV10, touch or overlap only slightly, and that functional can close a real gap."]}, "run_times": {"this_property": ["HSE06 single point with band energies, 6 runs (6 atoms): from 7 s (64 k-points, bands at 8 k-points) to 44 s (105 k-points, bands at 12 k-points) on 16 vCPUs, summing to 1.9 min.", "HSE06+SOC single point with band energies, 3 runs (6 atoms, 64 k-points): from 91 s (bands at 9 k-points) to 3.2 min (bands at 10 k-points) on 16 vCPUs, summing to 6.7 min.", "Together these used 2.3 vCPU-hours."]}}